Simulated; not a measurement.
{"formula": "SrMg2In", "space_group": "P4/nmm", "property": "Bader charges", "method": {"name": "r²SCAN, with Bader's analysis of the density", "program": "our DFT code", "known_error": "In our tests on over 100 crystals, our DFT code's and VASP's mean charges of an element differed by 0.01 e in the median, and by about 0.3 e at most, in perchlorates, where our DFT code's match a calculation with all the electrons."}, "notes": ["Sites are numbered by element in the order of the structure's list, and are given only where an element's atoms differ by 0.05 e or more.", "A Bader charge is not an oxidation state: in a salt it's usually smaller, and in an alloy it also counts how the atoms share the space.", "Our own script averages the atoms' charges, and gives any maximum of the density on a bond between two like atoms of a non-metal or metalloid to those atoms.", "Electrons between the atoms, as in an electride, count as an atom's unless the density has a maximum there."], "values": {"mean_charges_e": {"Sr": 1.29, "Mg": 0.68, "In": -2.65}, "charges_of_unlike_sites_e": {"Mg1": 1.31, "Mg2": 0.05}, "mean_basin_volumes_Å3": {"Sr": 22.7, "Mg": 21.3, "In": 54.8}}, "structure": {"origin_choice": 2, "cell": {"a": 4.571, "c": 11.497}, "sites": [["Sr", "2c", 0.25, 0.25, 0.2595], ["Mg", "2a", 0.75, 0.25, 0], ["Mg", "2c", 0.25, 0.25, 0.5683], ["In", "2c", 0.25, 0.25, 0.8351]], "relaxed_in": "r²SCAN", "starting_structure": "a calculated one from the Alexandria database"}, "ground_state": {"method": "r²SCAN", "program": "our DFT code", "energy_above_hull_meV_per_atom": 79, "magnetic_order": "none"}, "run_times": {"this_property": ["Our DFT code, r²SCAN single point with Bader charges (8 atoms, 384 k-points): 42 s on 4 vCPUs (Intel Xeon)."]}}